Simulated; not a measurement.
{"formula": "BaPt2", "space_group": "Fd-3m", "property": "orbital make-up of the electronic states", "method": {"name": "r²SCAN, with Löwdin's projections of the states", "program": "our DFT code", "known_error": "In our tests on 61 crystals, our DFT code and VASP agreed within 0.05 eV on a centre and 1 point on a share nine times in ten, but another choice of orbitals often changes a share by 10 to 60% of itself, and typically moves a centre by 0.1 eV, or by 0.3 for an early metal's d and 0.7 for a metal's p."}, "notes": ["Our DFT code projects the states on free atoms' orbitals, made orthogonal by Löwdin's method, and our own script averages over energy, so counts and shares are approximate.", "A shell's centre is the mean energy of the middle 80% of its filled states, over all its element's atoms, and its marks are the means around their 10% and 90% points. Its count includes its share of the bonds, so a formally empty shell has one too.", "Energies are from the Fermi level, and states are counted down to −12 eV, or −17 for Ba 5p. A shell may have gaps between its marks, so its centre is a mean and needn't be a level. Weight in a distant band can pull a mark far out, and the centre too.", "Densities of states are of both spins, and are converged to about 5%, except beside narrow peaks and in dips. Those at the Fermi level are averaged over about 0.1 eV, so beside a steep edge they take in its tail.", "The rest of the states lies in shells that aren't named, such as most elements' outer s, or in no orbital, as between the atoms. Most metals' empty p shells aren't projected on, so their neighbours' counts and shares take in part of that weight.", "The empty d shell of Ba is projected on for the shares, and not for the counts.", "The d shell of Ba is wide enough to take in part of the neighbours' states, so its weight at the Fermi level can be too high.", "These states are calculated without spin–orbit coupling, which would split Ba 5p and Pt 5d."], "structure": {"origin_choice": 2, "cell": {"a": 7.99}, "sites": [["Ba", "8a", 0.125, 0.125, 0.125], ["Pt", "16d", 0.5, 0.5, 0.5]], "relaxed_in": "r²SCAN", "starting_structure": "a calculated one from the Materials Project"}, "values": {"filled_shells": {"Ba 5p": {"electrons_per_atom": 5.9, "centre_eV": -13.72, "lower_mark_eV": -14.5, "upper_mark_eV": -12.1}, "Pt 5d": {"electrons_per_atom": 9.2, "centre_eV": -3.1, "lower_mark_eV": -4.9, "upper_mark_eV": -1.5}}, "states_at_the_fermi_level_per_eV_per_atom": 0.46, "mean_states_per_eV_per_atom_in_ranges_from_the_fermi_level": {"−1.5 to 0 eV": 0.43, "−0.3 to 0 eV": 0.32, "0 to 0.3 eV": 0.68, "0 to 1.5 eV": 0.44}, "shares_at_the_fermi_level_percent": {"Pt 5d": 56, "Ba 5d": 17, "the rest": 27}, "states_at_the_fermi_level_per_eV_per_atom_of_its_element": {"Ba 5d": 0.23, "Pt 5d": 0.38}}, "ground_state": {"method": "r²SCAN", "program": "our DFT code", "energy_above_hull_meV_per_atom": 0, "magnetic_order": "none"}, "notes_on_the_results": {"notes": ["Within 1.5 eV of the Fermi level the density of states, per eV and atom and averaged over about 0.1 eV, is highest (1.41) at the lower end of that range. Within 1.5 eV of the Fermi level it is lowest (0.20) at +0.90 eV."]}, "run_times": {"this_property": ["Our DFT code, r²SCAN single point with density of states, 2 runs (6 atoms, 8×8×8 k-mesh, 14×14×14 k-mesh for the density of states): 11 to 19 s each on 4 vCPUs.", "Of these, the runs added for the analysis of the shells used 76 vCPU-seconds.", "Of these, the runs added for the analysis of the Fermi level used 44 vCPU-seconds."]}}